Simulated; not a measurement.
{"formula": "Hf3O3N2", "space_group": "Cmcm", "property": "point defect", "of": {"defect": "interstitial H"}, "method": {"name": "DD-RSH-CAM supercell at one k-point, with the atoms held where r²SCAN left them after a search in PBEsol, and corrected for its size", "program": "VASP 6.6.1, with our DFT code for the band gap and the permittivities, and pydefect 0.10.1 for the correction", "known_error": "Hydrogen's levels were 0.13 eV from measured ones on average in eight semiconductors, though in wide gaps it came out deep where a shallow state is also seen."}, "notes": ["Charges from +1 to −3 were calculated, in a supercell of 80 atoms whose images lie 10.5 Å apart. There, at one mean-value k-point, away from Γ, VASP relaxed 19 defect structures with PBEsol, and then, with r²SCAN, the best at each charge that the defect held. A relaxation stops, often at its first step in the second functional, once it is predicted to gain under 4 meV more in the first or 8 meV in the second, and that gain is counted. One that runs out of steps may have up to 50 meV left. The size correction (after Kumagai and Oba) uses a static permittivity of 12 to 22 by axis.", "The study in r²SCAN has these doubts. A charge more negative than −1 would be unusual for this defect, and isn't counted. Its last electrons may be trapped on the host's atoms beside it. Whether a charge more negative than −1 is stable isn't known, since that turns on an energy that this method can't give. The hybrid ran only on its structures, so a level beside a charge of −2 isn't settled here either.", "Only its likeliest places were calculated, so a lower one may have been missed. Only the nearest neighbours are listed, so longer bonds may be left out.", "The remaining notes are on the crystal's structure and ground state.", "The gap in r²SCAN is typically 20 to 30% too narrow, by our tests."], "caution": "Some of these results are doubtful; see the notes after them.", "structure": {"cell": {"a": 4.031, "b": 10.51, "c": 10.535}, "sites": [["Hf", "4c", 0, 0.1918, 0.25], ["Hf", "8f", 0, 0.1438, 0.5571], ["O", "4c", 0, 0.7519, 0.25], ["O", "8f", 0, 0.0436, 0.116], ["N", "8f", 0, 0.3008, 0.0789]], "relaxed_in": "r²SCAN", "starting_structure": "a calculated one from the Materials Project"}, "values": {"host_band_gap_eV": 5.42, "stable_charges": [1, -1], "further_charges_may_be_stable": true, "transition_levels": [{"charges": "+1/-1", "above_valence_band_eV": 3.47, "below_conduction_band_eV": 1.95}]}, "ground_state": {"method": "r²SCAN", "program": "our DFT code", "energy_above_hull_meV_per_atom": 25, "magnetic_order": "none"}, "notes_on_the_results": {"notes": ["VASP then ran DD-RSH-CAM on six of the defect's structures and on the perfect cell, with the atoms held. Those are the states that were stable in r²SCAN or might become so, and the hybrid hasn't tested any other charge. The valence-band top is the perfect cell's highest level, moved by r²SCAN's step from its k-point to the true top, and the gap of 5.4 eV is DD-RSH-CAM's by our DFT code. These values leave out spin–orbit coupling, which hardly changes the ground state's gap. DD-RSH-CAM's share of exact exchange falls from 100% at short range to 20% at long range, which is the inverse of the crystal's electronic permittivity, and is half way between at 0.3 Å. Where a band edge is made of d levels whose shell isn't full, DD-RSH-CAM's gap can be far too wide: by 1 to 3 eV in the monoxides from MnO to NiO (Liu et al., 2020, J. Phys.: Condens. Matter 32, 015502). In our tests it is 0.7 eV too wide in TiO₂, whose shell is empty, and in LiCoO₂, whose cobalt has no moment, it is 6.5 eV where HSE06 gives 4.2.", "As the Fermi level rises through the gap, the defect's charge seems to go from +1 to −1, then −2, then −3. (+1/−1) lies 3.47 eV above the valence-band top and 1.95 eV below the conduction-band bottom. It takes more than one electron at once (negative U), and there the charge 0 lies 1.41 eV higher. (−1/−2) isn't settled, and came out 4.81 eV above the valence-band top and 0.61 eV below the conduction-band bottom. (−2/−3) isn't settled, and came out 4.95 eV above the valence-band top and 0.47 eV below the conduction-band bottom.", "Counting from the valence-band top, the study from r²SCAN's energies, in HSE06's gap of 4.6 eV, has (+1/−1) at 2.78 eV; (−1/−2) at 4.23 eV; (−2/−3) at 4.38 eV. That puts (+1/−1) 1.79 eV, (−1/−2) 0.35 eV and (−2/−3) 0.20 eV below HSE06's conduction-band bottom. Not all of that study's levels are settled.", "At a charge of +1, it has 1 N at 1.05 Å. At a charge of −1, it has 2 Hf at 2.06 Å and 1 O at 2.23 Å. At a charge of −2, with one unpaired electron and 78% of the atoms' spin on four Hf, it has 2 Hf at 1.95 Å and 1 O at 2.34 Å, and one O atom has moved 0.7 Å away from it. At a charge of −3, it has 2 Hf at 1.88 Å, and one O atom has moved 0.8 Å away from it.", "The remaining notes are on the crystal's structure and ground state.", "The crystal lies 25 meV per atom above another structure of this formula, one from our own calculations in space group Cmc2_1."]}, "run_times": {"this_property": ["Our DFT code, r²SCAN DFPT permittivity and Born charges with their ground state (16 atoms, 48 k-points, further k-points of its own for the field's response): 32 s on 16 vCPUs (AMD EPYC).", "Our DFT code, RPA@r²SCAN dielectric matrix at one q-point with its ground state (16 atoms, 3 k-points, 931 empty bands, 150 eV screening cutoff): 15 s on 16 vCPUs (AMD EPYC).", "Our DFT code, DD-RSH-CAM single point (16 atoms, 24 k-points): 52 s on 16 vCPUs (AMD EPYC).", "Our DFT code, DD-RSH-CAM's screened stand-in single point with band energies (16 atoms, 24 k-points, bands at 3 k-points): 58 s on 16 vCPUs (AMD EPYC).", "Our DFT code, r²SCAN single point (16 atoms, 48 k-points): 7 s on 4 vCPUs (Intel Xeon).", "Our DFT code, HSE06 single point with band energies (16 atoms, 24 k-points, bands at 3 k-points): 56 s on 16 vCPUs (Intel Xeon).", "Our DFT code, r²SCAN single point with band energies (16 atoms, 96 k-points, bands at 4 k-points): 12 s on 4 vCPUs (Intel Xeon 6975P-C).", "Our DFT code, r²SCAN DFPT Γ-point phonons, permittivity and Born charges with their ground state (16 atoms, 48 k-points, further k-points of its own for the field's response): 60 s on 16 vCPUs (AMD EPYC).", "pydefect, finite-size charge corrections, 30 runs: 1 to 3 s each on 4 vCPUs, summing to 58 s.", "Its runs, timed or not, include those on the perfect crystal, and the semilocal search for the defect's structures."]}}